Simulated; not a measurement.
{"formula": "MnPtGa", "space_group": "P6_3/mmc", "property": "magnetic ground state among collinear orders", "method": {"name": "r²SCAN", "program": "dft", "known_error": "On metals of V to Ni other than oxides and halides in our tests, it told rightly whether a magnet has a net moment or is an antiferromagnet in 82 of 96, made strong magnets' net moments 14% too large on average, and gave moments to 13 of 22 that have no magnetic order."}, "notes": ["The moments are spins alone, and a site's is that within a sphere whose radius is about 0.4 of its atom's shortest bond.", "The values with spin–orbit coupling rest on a further run, with no atom moved and the spins started along c. All the others leave it out.", "The polarisation is averaged over about 0.1 eV.", "Moments that are too large can reverse the polarisation's sign, as they do in iron.", "In our tests r²SCAN made most magnetic metals' net moments too large, a few by over half. A weak moment can be several times too large, and even a large one may not be real.", "r²SCAN's large moments on Mn made several metals' volumes over 5% too large in our tests."], "caution": "Some of these results are doubtful; see the notes after them.", "structure": {"cell": {"a": 4.323, "c": 5.589}, "sites": [["Mn", "2a", 0, 0, 0], ["Pt", "2c", "1/3", "2/3", 0.25], ["Ga", "2d", "1/3", "2/3", 0.75]], "relaxed_in": "r²SCAN", "starting_structure": "a measured one from the Crystallography Open Database"}, "values": {"magnetic_order": "ferromagnetic", "kind_of_order_is_decided_in_this_method": true, "net_moment_μB_per_formula_unit": 4.07, "magnetisation_T": 1.05, "site_moments_μB": {"Mn": 4.03, "Pt": 0.12, "Ga": -0.06}, "spin_polarisation_at_fermi_level_percent": 2, "with_spin_orbit": {"sizes_of_spin_moments_μB": {"Mn": 4.02}, "net_spin_moment_μB_per_formula_unit": 4.01}, "without_it_on_the_same_k_points": {"sizes_of_spin_moments_μB": {"Mn": 4.02}, "net_spin_moment_μB_per_formula_unit": 4.01}, "list_of_orders": [{"order": "parallel spins", "energy_meV_per_magnetic_atom": 0}, {"order": "spins opposed in half of the Mn–Mn pairs at 2.79 Å and none at 4.32 Å", "energy_meV_per_magnetic_atom": 27}, {"order": "spins opposed in all of the Mn–Mn pairs at 2.79 Å and none at 4.32 Å", "energy_meV_per_magnetic_atom": 34}, {"order": "spins opposed in none of the Mn–Mn pairs at 2.79 Å and 2/3 at 4.32 Å", "energy_meV_per_magnetic_atom": 50}]}, "measured": ["The measured magnetic order is ferromagnetic, canted, with a spin-density wave (quoted by Fecher et al., arXiv:2506.16788, 2025).", "The measured net moment is 3.3 μB per formula unit, saturated by a field of about 0.5 T along c, from 2 to 50 K, by magnetometry, on a single crystal (Dwari et al., arXiv:2505.01745, 2025).", "A real order can be non-collinear, or repeat over a longer distance than any of the few arrangements that are calculated.", "A measured moment includes the orbital part, which a calculation without spin–orbit coupling leaves out.", "Measured: saturation moment per atom 1.05 μB (Ni2In type, powder, magnetometry).", "Measured: saturation moment per atom 0.8767 μB (Ni2In type, powder, 4 K, VSM magnetometry)."], "ground_state": {"method": "r²SCAN", "program": "dft", "energy_above_hull_meV_per_atom": 0}, "notes_on_the_results": {"notes": ["By their coarse meshes of k-points, the list's energies can be several meV off.", "This is the lowest state found from six collinear starts. The list's distances and energies, per Mn, are from rougher runs with fewer k-points, on the structure relaxed from parallel spins. With the full k-points, and relaxed only where that promised a gain, the best other state of short period lies 40 meV per Mn higher. An order that turns over less often, as with two layers up and two down, lies closer to parallel spins, at +27 meV per Mn in the rougher runs, but isn't counted as the best other state. The list leaves out further states, from +98 up."]}}